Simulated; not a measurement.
{"formula": "Sr2Zn6Si3", "space_group": "P-62m", "property": "optical response and colour of a metal", "method": {"name": "r²SCAN", "program": "dft", "known_error": "In our tests on 21 metals, its reflectance near 633 nm missed the measured one by 4 percentage points in the median, but by 19 to 28 in copper, TiN and AuAl₂, and in an earlier test by 38 in VN."}, "notes": ["The spectrum is that of independent particles, without local fields or spin–orbit coupling. The free electrons' damping isn't calculated, but taken as 0.1 eV. The transitions between bands are smeared by 0.1 eV, and their lifetimes, which would smooth peaks and dips, are left out.", "A reflectance is a flat surface's at normal incidence, and the colour is that of its mirror reflection in daylight. They and ε are means over polarisations. The film is free-standing and has that mean ε, and the sunlight is AM1.5G. The sphere is far smaller than the wavelength, and a value for a range is a mean over photon energy.", "The lowest plasmon is taken as the first energy at which ε₁ rises through zero with an ε₂ under 2, or under 5 if that zero is sharp. The strongest peak of energy loss can lie far higher. Over 8 eV ε₁ often grazes zero, so the plasmon can be many eV wide, and another zero could have counted. Its energy hasn't been tested against measurement."], "values": {"unscreened_plasma_energy_of_free_electrons_eV": 2.97, "least_unscreened_plasma_energy_over_polarisations_eV": 2.07, "polarisation_of_plasmon_and_onset": "along c", "lowest_plasmon_eV": 13.1, "interband_onset_eV": 0.4, "reflectance_percent": {"450 nm": 57, "550 nm": 52, "633 nm": 48, "650 nm": 47}, "permittivity_at_633_nm": {"ε1": 19, "ε2": 18}, "interband_ε2": {"0.5 eV": 10, "0.75 eV": 15, "1 eV": 20, "1.25 eV": 12, "1.5 eV": 13, "2 eV": 19, "3 eV": 24, "5 eV": 7.2}, "colour_CIELAB": {"L*": 77, "a*": 1, "b*": -5, "C*": 5}, "sunlight_absorbed_by_an_opaque_piece_percent": 51, "daylight_through_a_10_nm_film_percent": 18, "width_of_hyperbolic_range_eV": 0.08, "absorption_of_a_small_sphere_in_water_um2_per_um3": {"400 to 700 nm": 8.0, "700 to 1350 nm": 4.4}, "mean_interband_ε2_from_800_to_2500_nm": 14}, "structure": {"cell": {"a": 7.616, "c": 4.199}, "sites": [["Sr", "2c", "1/3", "2/3", 0], ["Zn", "3f", 0.1884, 0, 0], ["Zn", "3g", 0.6956, 0, 0.5], ["Si", "3g", 0.3562, 0, 0.5]], "relaxed_in": "r²SCAN", "starting_structure": "a calculated one, made by putting other elements into a structure from the Materials Project or the Crystallography Open Database and relaxing it with the learned potential PET-OMat"}, "ground_state": {"method": "r²SCAN", "program": "dft", "energy_above_hull_meV_per_atom": 18, "magnetic_order": "none"}, "notes_on_the_results": {"notes": ["The free electrons' plasma energy is 2.97 eV (2.1 across c and 4.2 along c). The plasmon is given for light polarised along c, where the crystal conducts best. That polarisation's ε₁ first rises through zero at 0.84 eV, but with an ε₂ of 13 that is too damped to count as a plasmon. The lowest zero that is sharp, or has little loss, is the plasmon at 13.10 eV.", "Up to 8 eV, the mean ε₂ of the transitions between bands has local peaks of 22 at 0.9 eV and 31 at 2.8 eV. For light polarised along c, the ε₂ of the transitions between bands first reaches 1 at 0.40 eV. A clear window, in which it stays under 1 just above the plasmon, is looked for only where the plasmon lies under 5 eV.", "At 633 nm, depending on the polarisation, it reflects 49% across c and 46% along c, a contrast of 3 points.", "Between 0.5 and 5 eV, a small sphere of it in water absorbs with its most prominent peak at 1.09 eV, where its cross-section for each volume is 5.3 μm² per μm³ and ε is 7.1 + 11i for the polarisation that absorbs most. By 5 eV that cross-section has risen further, to 68. The sphere's plasmon needs ε₁ near −3.5 and a small ε₂.", "From 0.59 eV to 0.67 eV the crystal is hyperbolic: ε₁ is negative for one polarisation and positive for another, and in both larger in size than ε₂. The loss matters least at 0.66 eV, where ε is 20 + 18i across c and −13 + 12i along c. Its lower end is set by the positive ε₁, and just beyond it ε is 17 + 17i across c. Its upper end is set by the negative ε₁, and just beyond it ε is −11 + 12i along c."]}, "run_times": {"this_property": ["r²SCAN single point with independent-particle optics (11 atoms, 396 k-points, 125 bands, k·p interpolation between the k-points): 1.8 min on 4 vCPUs (Intel Xeon)."]}}